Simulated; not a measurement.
{"formula": "BaPdPtO6", "space_group": "P312", "property": "orbital make-up of the electronic states", "method": {"name": "r²SCAN, with Löwdin's projections of the states", "program": "our DFT code", "known_error": "In our tests on 61 crystals, our DFT code and VASP agreed within 0.05 eV on a centre and 1 point on a share nine times in ten, but another choice of orbitals often changes a share by 10 to 60% of itself, and typically moves a centre by 0.1 eV, or by 0.3 for an early metal's d and 0.7 for a metal's p."}, "notes": ["Our DFT code projects the states on free atoms' orbitals, made orthogonal by Löwdin's method, and our own script averages over energy, so counts and shares are approximate.", "A shell's centre is the mean energy of the middle 80% of its filled states, over all its element's atoms, and its marks are the means around their 10% and 90% points. Its count includes its share of the bonds, so a formally empty shell has one too.", "What a shell has below the lowest energy that is counted, as in the 2s bands of N, O and F, is left out, so its count can be short.", "Energies are from the valence-band top, and states are counted down to −12 eV, or −17 for Ba 5p. A shell may have gaps between its marks, so its centre is a mean and needn't be a level. Weight in a distant band can pull a mark far out, and the centre too.", "The shares of the highest filled and the lowest empty state are means over any states that are degenerate with them. Those within 0.3 eV can differ, since a flatter band nearby can outweigh that state.", "The rest of the states lies in shells that aren't named, such as most elements' outer s, or in no orbital, as between the atoms. Most metals' empty p shells aren't projected on, so their neighbours' counts and shares take in part of that weight.", "The empty d shell of Ba is projected on for the shares, and not for the counts.", "The d shell of Ba is wide enough to take in part of the neighbours' states, so its weight in the filled states can be too high.", "These states are calculated without spin–orbit coupling, which would split Ba 5p and Pt 5d, and could mix or swap the make-up of the band edges.", "The remaining notes are on the crystal's structure and ground state.", "With spin–orbit coupling a gap in r²SCAN is usually too narrow, so it needn't be nearer the real one than the gap without.", "The magnetic orders were compared without spin–orbit coupling, which is strong on Pt, and can change which is lowest.", "r²SCAN can choose the wrong magnetic order, or give one to a crystal that really has none."], "caution": "The crystal's structure or ground state is in some doubt; see the notes after the results.", "values": {"filled_shells": {"Ba 5p": {"electrons_per_atom": 5.9, "centre_eV": -10.79, "lower_mark_eV": -10.9, "upper_mark_eV": -9.6}, "Pd 4d": {"electrons_per_atom": 7.7, "centre_eV": -4.1, "lower_mark_eV": -6.6, "upper_mark_eV": -0.8}, "Pt 5d": {"electrons_per_atom": 7.2, "centre_eV": -4.82, "lower_mark_eV": -6.8, "upper_mark_eV": -0.6}, "O 2p": {"electrons_per_atom": 4.9, "centre_eV": -3.0, "lower_mark_eV": -6.3, "upper_mark_eV": -0.6}}, "shares_within_0.3_eV_of_the_valence_band_top_percent": {"O 2p": 64, "Pt 5d": 20, "Pd 4d": 12, "Ba 5d": 1, "the rest": 3}, "shares_within_0.3_eV_of_the_conduction_band_bottom_percent": {"O 2p": 62, "Pt 5d": 26, "Pd 4d": 7, "Ba 5d": 2, "the rest": 3}, "shares_of_the_highest_filled_state_percent": {"O 2p": 67, "Pt 5d": 22, "Pd 4d": 9, "the rest": 2}, "shares_of_the_lowest_empty_state_percent": {"O 2p": 62, "Pt 5d": 31, "Pd 4d": 3, "Ba 5d": 2, "the rest": 2}}, "structure": {"cell": {"a": 5.233, "c": 5.756}, "sites": [["Ba", "1a", 0, 0, 0], ["Pd", "1d", "1/3", "2/3", 0.5], ["Pt", "1f", "2/3", "1/3", 0.5], ["O", "6l", 0.3798, 0.0034, 0.6896]], "relaxed_in": "r²SCAN", "starting_structure": "a calculated one from the Alexandria database"}, "ground_state": {"method": "r²SCAN", "program": "our DFT code", "energy_above_hull_meV_per_atom": 85, "magnetic_order": "antiferromagnetic"}, "notes_on_the_results": {"notes": ["The highest energy at which Ba 5p holds most of the states is −10.59 eV, and the next band begins 3.55 eV above that.", "The remaining notes are on the crystal's structure and ground state.", "Without a U, the gap in r²SCAN of a compound with moments on an open d shell can be several times too narrow."]}, "run_times": {"this_property": ["Our DFT code, r²SCAN single point with density of states, 2 runs (18 atoms, 147 k-points, 720-point k-mesh for the density of states, spin-polarised): 44 to 46 s each on 16 vCPUs (AMD EPYC).", "Of these, the runs added for the analysis of the shells (methods run: r²SCAN) used 12 vCPU-minutes.", "Of these, the runs added for the analysis of the band edges (methods run: r²SCAN) used 12 vCPU-minutes.", "A calculation may also rest on runs that weren't added for it."]}}